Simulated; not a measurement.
{"material": "amorphous SiO₂/largely crystalline HfO₂ with an oxide layer of 75% Ca and 25% Sr", "family": "dipole layers between amorphous silica and largely crystalline hafnia", "design": {"dopant": "Sr", "codopant": "Ca", "share": 75}, "added_cations_1e14_per_cm2": {"Ca": 5.44, "Sr": 1.81}, "method": "Learned potentials made this structure. NEP89 quenched the two films, and PET-MAD relaxed them, and then, with every mass set to 25 u, melted the middle of the stack at 5000 K, held it at 3200 K for 4.5 ps, cooled it to 1400 K in 9 ps and then to 100 K, and relaxed it. r²SCAN at 500 eV (PAW, Γ point, dipole correction) then relaxed it for up to 12 steps, towards 0.12 eV/Å. Atoms tagged 0 stayed where the potentials put them, and those tagged 2 moved as one body. The undoped stacks' and crystalline oxides' values were calculated beforehand in the DFT code, with the same PAW files. A threshold shift is the vacuum step of a blank, which is the same stack with a layer of HfO₂, less this stack's.", "check_against_measurements": "This method missed its check: for six elements, differences between mean shifts were 0.32 V off, where 0.25 was allowed and predicting no change gives 0.44. That supports a large change's direction, and not its size. The other quantities are unchecked. No measured shift was compared for Ca. Measured with Sr alone, in other stacks: the most negative of five caps of unknown dose (Kirsch et al., Applied Physics Letters, 2008), whose shifts were 0.25 to 0.6 V in size (Sivasubramani et al., VLSI Symposium 2007).", "limits": "There is no silicon channel, gate metal or fixed charge, and the layer was put at the interface by hand. The potentials have no explicit long-range electrostatics. PET-MAD's energies favour large dipoles more than r²SCAN's do, so it probably exaggerates differences between layers. The slab's free faces can set its gap. The melt's height is fixed by an assumed volume for each oxide, which the added thickness mostly repeats.", "note": "This is one small glass. Its step scatters from glass to glass by 0.6 to 1.2 V, depending on the layer, so only the mean of many is a prediction. A state's shares are as the DFT code divides it among the atoms, and another division would give other shares.", "zero_of_the_shifts": "The blank only adds HfO₂ to HfO₂, which should shift nothing, yet its vacuum step lies 0.26 ± 0.05 V from that of the stack with no layer, for an unknown cause. So the zero of these shifts is unsure by about that much, and those from the blank were mostly more negative than the measured ones.", "threshold_shift_of_all_cells_V": {"mean": -0.994, "standard_error": 0.088, "cells": 128, "mean_from_the_stack_with_no_layer": -0.729}, "r2SCAN": {"vacuum_step_hafnia_less_silica_eV": -0.874, "slab_gap_eV": 4.016, "highest_filled_state_shares": {"Si": 0.03, "O": 0.94, "Hf": 0.01, "Ca": 0.01, "Sr": 0.01}, "lowest_empty_state_shares": {"Si": 0.0, "O": 0.4, "Hf": 0.59, "Ca": 0.0, "Sr": 0.0}, "threshold_shift_V": -0.742, "largest_force_left_eV_per_angstrom": 0.119, "dopants": {"Ca": {"effective_coordination_number": 4.85, "oxygen_bond_angstrom": 2.319, "share_of_its_oxygens_on_Si": 0.25, "share_of_its_oxygens_on_Hf": 0.88}, "Sr": {"effective_coordination_number": 5.11, "oxygen_bond_angstrom": 2.477, "share_of_its_oxygens_on_Si": 0.64, "share_of_its_oxygens_on_Hf": 0.45}}, "Si_O_Si_bridges": 43, "oxygens_on_one_Si": 10, "O_O_bonds": 0}, "structure_from_the_learned_potentials": {"cell_angstrom": [10.5, 10.5, 29.0], "elements": "Si O Si O O O O O O Si O O O O Si Si O Si O Si O O O O Si O Si Si O O Si O O Si Si Si O O O Si O Si O O O Si Si Si Si O O O O O O O O O O O Si Si O O Si O O Si O O O O Hf O O O O O O O O O O O Hf Hf Hf O Hf O O O O O Hf Hf O O Hf O Hf O O O Hf O O O O Hf Hf O O Hf O O O O Hf Hf O O Hf Hf O O Hf O O Hf O O O Hf Hf O O O Hf O Hf O Hf O O Ca O O O Ca Ca O Ca O Ca Sr O O Sr Ca", "tags": "1110101011001010111000011000011000001001101011011110011011100010000111001111212221121112122211122121222212112221222121112112111221111221122122221111111111111111", "positions_angstrom": [[7.197, 7.904, 10.241], [10.423, 0.955, 10.656], [3.127, 9.468, 11.722], [9.895, 1.526, 6.383], [6.234, 1.049, 14.069], [2.95, 8.216, 5.661], [4.099, 9.119, 12.938], [3.954, 6.67, 9.085], [8.651, 5.198, 12.672], [7.526, 1.866, 13.656], [7.539, 0.433, 5.614], [5.524, 9.154, 5.586], [1.928, 8.271, 11.87], [8.316, 4.594, 8.026], [0.133, 9.894, 14.61], [4.426, 3.384, 8.908], [2.972, 0.613, 11.718], [7.176, 4.924, 9.103], [3.168, 2.962, 12.948], [0.412, 2.685, 6.926], [1.203, 8.597, 7.572], [1.874, 0.763, 8.55], [1.94, 2.366, 6.509], [7.257, 6.566, 9.31], [9.017, 6.789, 12.574], [10.326, 4.081, 6.361], [7.068, 9.426, 6.056], [8.041, 10.284, 8.655], [0.317, 2.795, 8.554], [5.63, 8.249, 10.294], [10.04, 0.928, 12.291], [9.375, 7.399, 7.606], [2.1, 6.208, 7.155], [9.219, 7.242, 5.989], [4.06, 9.236, 6.315], [2.875, 1.327, 7.36], [0.097, 2.12, 13.179], [3.12, 4.274, 8.58], [8.546, 5.795, 5.664], [7.264, 4.561, 12.003], [0.666, 8.523, 15.31], [1.636, 7.568, 6.382], [7.944, 7.611, 11.655], [5.764, 4.244, 8.555], [7.629, 4.191, 10.46], [3.154, 2.249, 11.498], [8.265, 1.59, 6.491], [4.337, 8.223, 9.316], [1.008, 7.342, 10.88], [4.36, 2.814, 10.478], [7.769, 9.475, 10.041], [0.289, 7.352, 5.456], [3.415, 0.221, 6.316], [0.037, 6.576, 11.939], [3.362, 9.177, 10.143], [9.588, 9.929, 8.32], [6.028, 5.502, 12.18], [1.824, 2.649, 10.628], [0.14, 10.03, 12.974], [7.849, 1.303, 8.07], [10.303, 8.498, 8.369], [2.657, 5.803, 8.63], [1.65, 6.184, 9.898], [7.112, 9.356, 7.688], [8.732, 4.411, 6.482], [4.313, 8.902, 7.866], [8.168, 8.371, 5.454], [0.958, 1.718, 9.61], [1.108, 0.517, 15.371], [0.025, 8.186, 9.927], [4.19, 2.051, 8.006], [7.878, 3.098, 5.99], [4.489, 9.732, 18.052], [4.082, 3.575, 16.158], [9.86, 5.852, 17.749], [2.475, 5.875, 17.689], [0.796, 4.217, 23.545], [6.761, 8.745, 15.269], [4.297, 4.217, 23.545], [0.796, 9.466, 23.545], [9.548, 1.808, 21.536], [6.271, 8.37, 18.053], [4.346, 0.524, 19.932], [7.797, 9.465, 23.544], [5.846, 6.967, 19.4], [5.886, 7.282, 16.139], [3.994, 4.436, 17.871], [4.298, 9.466, 23.545], [2.464, 6.97, 19.437], [6.048, 9.783, 21.725], [6.045, 1.81, 21.536], [9.548, 9.782, 21.724], [0.767, 5.838, 19.939], [4.077, 8.248, 19.392], [9.522, 7.072, 15.902], [2.546, 8.315, 23.116], [4.294, 7.025, 23.483], [9.22, 10.434, 15.176], [9.548, 3.066, 23.118], [1.042, 3.178, 15.619], [4.298, 5.65, 22.015], [7.799, 4.216, 23.546], [7.8, 7.024, 23.486], [4.298, 1.776, 23.492], [0.847, 4.559, 17.115], [2.547, 4.535, 21.727], [5.659, 5.704, 17.788], [0.989, 8.298, 19.21], [9.548, 4.53, 21.723], [6.048, 3.065, 23.118], [9.548, 8.315, 23.116], [7.875, 0.557, 19.891], [0.797, 7.024, 23.489], [4.299, 0.404, 22.02], [2.541, 7.061, 21.531], [4.203, 5.733, 19.905], [0.798, 1.775, 23.491], [2.822, 0.453, 17.81], [9.985, 1.859, 15.872], [9.753, 7.141, 19.285], [2.549, 1.813, 21.537], [5.931, 0.626, 17.762], [9.37, 1.84, 19.276], [2.547, 3.067, 23.12], [0.786, 1.036, 19.779], [0.424, 5.707, 15.441], [2.682, 1.745, 19.344], [6.048, 4.533, 21.727], [6.048, 7.059, 21.533], [6.134, 1.722, 19.412], [4.547, 2.964, 19.125], [9.544, 0.76, 17.605], [2.13, 3.381, 18.322], [7.798, 0.4, 22.018], [0.797, 5.652, 22.015], [7.647, 3.01, 19.158], [7.803, 6.275, 19.713], [7.797, 1.774, 23.487], [0.799, 0.403, 22.018], [9.838, 3.215, 17.611], [7.8, 5.65, 22.016], [9.55, 7.058, 21.533], [6.047, 8.316, 23.115], [2.548, 9.787, 21.728], [7.697, 6.23, 16.053], [7.736, 9.936, 16.921], [4.082, 8.68, 16.456], [8.399, 0.937, 12.553], [4.612, 6.464, 14.919], [2.906, 1.909, 15.172], [6.396, 9.491, 13.286], [9.082, 7.516, 13.964], [7.874, 4.715, 17.738], [7.022, 3.191, 12.835], [0.795, 9.779, 17.562], [4.996, 4.331, 13.971], [8.362, 2.498, 14.936], [9.339, 8.311, 17.603], [0.64, 4.312, 13.335], [2.999, 7.949, 14.647]]}, "structure_after_r2SCAN": {"cell_angstrom": [10.5, 10.5, 29.0], "elements": "Si O Si O O O O O O Si O O O O Si Si O Si O Si O O O O Si O Si Si O O Si O O Si Si Si O O O Si O Si O O O Si Si Si Si O O O O O O O O O O O Si Si O O Si O O Si O O O O Hf O O O O O O O O O O O Hf Hf Hf O Hf O O O O O Hf Hf O O Hf O Hf O O O Hf O O O O Hf Hf O O Hf O O O O Hf Hf O O Hf Hf O O Hf O O Hf O O O Hf Hf O O O Hf O Hf O Hf O O Ca O O O Ca Ca O Ca O Ca Sr O O Sr Ca", "tags": "1110101011001010111000011000011000001001101011011110011011100010000111001111212221121112122211122121222212112221222121112112111221111221122122221111111111111111", "positions_angstrom": [[7.141, 7.896, 10.13], [10.298, 0.962, 10.547], [3.014, 9.392, 11.68], [9.895, 1.526, 6.383], [5.984, 1.024, 13.767], [2.95, 8.216, 5.661], [3.987, 9.058, 12.882], [3.954, 6.67, 9.085], [8.553, 5.152, 12.692], [7.351, 1.759, 13.45], [7.539, 0.433, 5.614], [5.524, 9.154, 5.586], [1.863, 8.149, 11.873], [8.316, 4.594, 8.026], [0.043, 9.698, 14.318], [4.426, 3.384, 8.908], [2.882, 0.535, 11.614], [7.155, 4.97, 9.054], [3.058, 2.847, 12.881], [0.412, 2.685, 6.926], [1.203, 8.597, 7.572], [1.874, 0.763, 8.55], [1.94, 2.366, 6.509], [7.106, 6.616, 9.122], [8.975, 6.701, 12.442], [10.326, 4.081, 6.361], [7.068, 9.426, 6.056], [8.041, 10.284, 8.655], [0.317, 2.795, 8.554], [5.59, 8.307, 10.292], [9.846, 0.81, 12.147], [9.375, 7.399, 7.606], [2.1, 6.208, 7.155], [9.219, 7.242, 5.989], [4.06, 9.236, 6.315], [2.875, 1.327, 7.36], [-0.184, 1.984, 13.128], [3.12, 4.274, 8.58], [8.546, 5.795, 5.664], [7.224, 4.543, 11.914], [0.607, 8.36, 15.056], [1.636, 7.568, 6.382], [7.931, 7.456, 11.456], [5.764, 4.244, 8.555], [7.717, 4.297, 10.391], [3.103, 2.16, 11.434], [8.265, 1.59, 6.491], [4.301, 8.219, 9.309], [0.958, 7.261, 10.845], [4.318, 2.768, 10.462], [7.747, 9.464, 10.023], [0.289, 7.352, 5.456], [3.415, 0.221, 6.316], [-0.025, 6.41, 11.808], [3.231, 9.086, 10.103], [9.588, 9.929, 8.32], [5.936, 5.419, 12.009], [1.753, 2.611, 10.627], [0.036, 9.906, 12.681], [7.849, 1.303, 8.07], [10.303, 8.498, 8.369], [2.657, 5.803, 8.63], [1.632, 6.136, 9.868], [7.112, 9.356, 7.688], [8.732, 4.411, 6.482], [4.313, 8.902, 7.866], [8.168, 8.371, 5.454], [0.912, 1.69, 9.581], [1.026, 0.326, 15.045], [0.02, 8.175, 9.918], [4.19, 2.051, 8.006], [7.878, 3.098, 5.99], [4.456, 9.519, 17.674], [4.128, 3.298, 15.904], [9.786, 5.63, 17.353], [2.459, 5.676, 17.276], [0.754, 3.974, 23.115], [6.632, 8.62, 14.915], [4.256, 3.974, 23.115], [0.755, 9.223, 23.115], [9.507, 1.565, 21.106], [6.228, 8.178, 17.668], [4.298, 0.279, 19.505], [7.756, 9.222, 23.114], [5.816, 6.745, 18.982], [5.819, 7.107, 15.75], [3.968, 4.235, 17.556], [4.257, 9.222, 23.115], [2.425, 6.772, 19.018], [6.006, 9.54, 21.295], [6.004, 1.567, 21.106], [9.507, 9.539, 21.294], [0.737, 5.59, 19.5], [4.045, 8.023, 19.006], [9.498, 6.893, 15.603], [2.505, 8.072, 22.686], [4.252, 6.782, 23.053], [9.127, 10.269, 14.83], [9.507, 2.823, 22.688], [1.056, 2.989, 15.308], [4.256, 5.407, 21.585], [7.758, 3.973, 23.116], [7.758, 6.781, 23.056], [4.257, 1.533, 23.062], [0.825, 4.371, 16.765], [2.505, 4.292, 21.297], [5.632, 5.5, 17.375], [0.943, 8.068, 18.817], [9.507, 4.287, 21.293], [6.006, 2.822, 22.688], [9.507, 8.072, 22.686], [7.825, 0.341, 19.463], [0.756, 6.781, 23.059], [4.257, 0.16, 21.59], [2.5, 6.818, 21.101], [4.166, 5.506, 19.483], [0.757, 1.532, 23.061], [2.819, 0.313, 17.35], [9.925, 1.707, 15.473], [9.702, 6.897, 18.901], [2.508, 1.57, 21.107], [5.873, 0.43, 17.34], [9.324, 1.64, 18.858], [2.506, 2.824, 22.69], [0.754, 0.781, 19.339], [0.427, 5.549, 15.076], [2.65, 1.538, 18.939], [6.007, 4.29, 21.297], [6.007, 6.816, 21.103], [6.095, 1.51, 18.991], [4.491, 2.749, 18.805], [9.492, 0.568, 17.214], [2.095, 3.197, 17.976], [7.757, 0.157, 21.588], [0.755, 5.409, 21.585], [7.587, 2.794, 18.712], [7.76, 6.035, 19.307], [7.756, 1.531, 23.057], [0.757, 0.16, 21.588], [9.811, 3.021, 17.24], [7.758, 5.407, 21.586], [9.509, 6.815, 21.103], [6.006, 8.072, 22.685], [2.507, 9.544, 21.298], [7.647, 6.08, 15.643], [7.684, 9.746, 16.577], [3.981, 8.434, 16.134], [8.205, 0.784, 12.357], [4.509, 6.246, 14.601], [2.939, 1.589, 15.062], [6.246, 9.464, 12.997], [9.059, 7.57, 13.74], [7.81, 4.459, 17.239], [6.986, 3.107, 12.61], [0.745, 9.635, 17.257], [4.937, 4.106, 13.766], [8.14, 2.31, 14.786], [9.27, 8.111, 17.273], [0.746, 4.103, 13.057], [2.841, 7.657, 14.417]]}, "run_times": ["melt and quench of 2 cells with the learned potential PET-MAD, 64 runs (160 atoms): 1,913 to 5,039 s each on 4 vCPUs (AMD EPYC, Intel Xeon).", "r²SCAN relaxation, 128 runs (160 atoms): 140 to 830 s each on 16 vCPUs (AMD EPYC, Intel Xeon).", "HSE06 single point, 4 runs (160 atoms): 437 to 638 s each on 16 vCPUs (AMD EPYC)."]}